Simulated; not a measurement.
{"formula": "CaPt4Zn4", "space_group": "P4_2/nmc", "property": "plasma frequency and Fermi velocity", "method": {"name": "r²SCAN", "program": "The DFT code and BoltzTraP2 26.3.1", "known_error": "In our tests on 28 metals, its plasma frequencies missed the measured ones by 13% in the median and were mostly too high, most of all in the magnets Fe and FeSn, at 1.7 and 2.6 times the measured."}, "notes": ["BoltzTraP2 interpolated the bands from 1152 irreducible k-points. The sums over the Fermi surface are at 300 K, without spin–orbit coupling. The plasma frequency is Drude's, unscreened. All electrons are taken to have one mean free path λ, which isn't calculated. Correlations that make electrons heavier are left out."], "values": {"plasma_frequency_eV": 4.13, "rms_fermi_velocity_1e5_m_per_s": 5.69, "resistivity_times_mean_free_path_1e-16_ohm_m2": 17.5, "lowest_plasma_frequency_eV": 3.44, "highest_plasma_frequency_eV": 5.24, "resistivity_times_mean_free_path_along_best_axis_1e-16_ohm_m2": 11.5, "resistivity_times_mean_free_path_along_worst_axis_1e-16_ohm_m2": 23.7}, "structure": {"origin_choice": 2, "cell": {"a": 5.875, "c": 8.929}, "sites": [["Ca", "2a", 0.75, 0.25, 0.75], ["Pt", "8g", 0.25, 0.0228, 0.6564], ["Zn", "8g", 0.25, 0.0373, 0.9525]], "relaxed_in": "r²SCAN", "starting_structure": "a calculated one from the Alexandria database"}, "ground_state": {"method": "r²SCAN", "program": "dft", "energy_above_hull_meV_per_atom": 100, "magnetic_order": "none"}, "notes_on_the_results": {"notes": ["The plasma frequency is 3.44 eV in the ab plane and 5.24 along c, with a root mean square of 4.13. On their own k-mesh, these sums have 0.35 states per eV and atom at the Fermi level.", "The resistivity times λ is 23.7 × 10⁻¹⁶ Ω m² in the ab plane and 11.5 along c, with a harmonic mean of 17.5."]}, "run_times": {"this_property": ["r²SCAN single point with band energies, 10 runs (18 atoms, 150 k-points): from 13 s (bands at 39 k-points) to 3.0 min (bands at 320 k-points) on 16 vCPUs (Intel Xeon), summing to 13 min.", "BoltzTraP2, band interpolation and Boltzmann transport, 5 runs (18 atoms, 9 bands): from 4 s (180 irreducible k-points) to 14 s (1,152 irreducible k-points) on 4 vCPUs (AMD EPYC), summing to 36 s.", "Together these used 3.6 vCPU-hours."]}}